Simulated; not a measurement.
{"film": "amorphous In–Zn oxide (In:Zn = 1:1)", "defect": "one H in an oxygen vacancy", "method": "Plane-wave PAW DFT in VASP 6.6.1, with the potentials In_d, Ga_d_GW, Zn, O and H, at 450 eV, in a periodic amorphous cell of about 72 metal atoms, made self-consistent at the one k-point (¼, ¼, ¼). Each run begins with a rough one in PBEsol, which in a charged cell gives a BRMIX warning, as it starts from neutral atoms. Every run is a single point at a structure that r²SCAN relaxed in our DFT code, in a cell that a learned potential had quenched. A defect's structure is a minimum from a search about one site. It needn't be the lowest there, nor its charge the stable one. The cell has one defect for about 100 O, and a uniform background cancels any charge. Its O are matched to the perfect film's by the least movement, which also names any vacant site, and a distance from the defect is from the nearest of that site and its H. r²SCAN and LAK are meta-GGAs, and HSE06 is a screened hybrid. A quadrupole coupling, as NMR sees it, is C_Q = eQV_zz/h, where V_zz is the largest principal value in size of the electric field gradient at the nucleus, with the atoms at rest and no spin. η is that tensor's asymmetry, from 0 to 1, and near 1 the sign of C_Q means little. Q is 2.85783 for ²H, −25.58 for ¹⁷O, 772 for ¹¹⁵In, 107 for ⁷¹Ga and 122 for ⁶⁷Zn, in mb (Pyykkö, Mol. Phys. 116, 1328, 2018), the last good to 8%. The cores are frozen, so their polarisation is left out. The atoms described are any H, any hydroxyl's O, the nearest metal to any H on metal and, where electrons are trapped, the nearby metal or pair of metals whose spheres gain most s electrons in r²SCAN. Beside an H, those must also match the metals that hold the electrons in our DFT code. If that leaves no O or no metal, the most changed one is added, which is that within 4 Å whose 1s level the defect moves most, up or down. In, Ga and Zn count as bonded to O within 2.65, 2.35 and 2.5 Å, and to H within 2.45, 2.2 and 2.25, and H to O within 1.3.", "film's_making": "The film is modelled by 7 cubic, periodic and stoichiometric cells of 162 atoms, with no surface and no hydrogen of their own. A learned potential cooled each from a melt, at 10 K/ps from 1,900 to 700 K, at no pressure. 5 more of this film's cells were dropped for beginning to crystallise. r²SCAN relaxed the cells to zero pressure, though a cube keeps a shear stress of about 1 GPa, and aged them: it put a vacancy (neutral, and +2) or a proton at each O, or a hydride beside each metal atom, relaxed, undid that and relaxed again, and kept any form that was over 0.04 eV lower with no O–O or metal–metal bond. A wider search can still find lower ones. A sputtered or ALD film isn't made so, and its structure may differ.", "known_errors": "Against PySCF's r²SCAN with all electrons in 11 small molecules, the gradients at In, Ga and Zn were on average 10 to 12% too small with the usual potentials, and 2 to 4% with semicore ones, which free the next s and p shells. With either they were about 4% too small at O, and 3% too large at H. In four cells of amorphous InGaZnO₄, semicore potentials raised In's by 10%, Ga's by 9% and Zn's by 4%. No value here is corrected for that. In five defects' cells with the usual potentials, a cutoff of 600 eV or four k-points moved an element's in r²SCAN by under 1% on average. No larger cell was tried, and no second code has repeated a film.", "lab_check": "Against seven measured couplings of Zn, Ga and O in crystalline oxides and hydroxides, r²SCAN's median miss was 20%, which misses our bar of 15%, LAK's 20% and HSE06's 18%. r²SCAN's were 20 to 26% too small at three Ga, 43% at the one Zn, and up to 17% too large at three O. With semicore potentials, which we tried afterwards, its median miss was 18%. We found none at In or H, or in a film.", "series": "Quadrupole couplings: single H atoms in oxygen vacancies in amorphous In–Zn oxide (In:Zn = 1:1)", "cell": {"name": "cell 7, site 151, from a later search", "atoms_with_no_defect": "In36 Zn36 O90", "side_Å": 12.81, "film's_density_g/cm³": 6.32}, "charge": "−1", "hydrogen_is": "H on metal", "metals_about_the_vacant_site_in_the_perfect_film": "InZn3", "atoms_within_4_Å_of_the_defect_or_described_below,_by_their_numbers_in_this_cell,_xyz_in_Å": "the vacant site: 0.66 -0.98 -1.65; H 161: 0.00 0.00 0.00; Zn 59: 0.72 1.33 -0.45; In 23: 1.73 -1.58 -0.63; Zn 46: -1.25 -1.32 -1.68; Zn 47: 0.84 -2.63 -2.87; In 15: -1.07 -1.05 1.55; O 155: -2.44 -0.59 -0.13; O 143: 2.22 -0.48 1.10; O 84: -1.23 0.29 -2.75; Zn 67: -2.12 1.40 0.04; O 159: -1.45 1.05 1.97; O 142: -0.76 2.56 -0.75; O 76: 3.49 -0.55 -1.56; O 105: -0.10 -2.77 0.79; Zn 68: 1.65 -0.16 2.84; Zn 41: 3.42 -1.10 -3.44; O 148: 2.30 2.28 -0.60; O 158: 0.80 -4.31 -1.73; O 107: 0.08 -2.59 -4.60; O 137: -2.04 -3.07 -1.69; O 104: 1.26 2.07 -3.20; O 150: 2.71 -2.90 -3.76; O 101: 3.32 -3.04 -0.54; O 122: 0.26 -1.55 3.25; O 140: 1.77 1.95 2.83; In 31: -0.88 -4.36 -0.48; In 26: -0.84 2.38 -2.98; In 8: -0.34 2.86 2.68", "about_this_form": ["In r²SCAN this form's highest filled level lies over the conduction edge or within 0.3 eV of it, so in a larger cell the band may take its electrons.", "Its H is bonded as at charge +1, and metals nearby trap the two further electrons. Except in Ga-rich films with no In, such forms nearly always lie over their site's form at +1 in HSE06, even with the Fermi level at the conduction edge."], "nuclei": [{"nucleus": "²H of atom 161", "is": "an H on metal", "neighbours_(and_how_many_O_each_metal_has)": "Zn at 1.58 Å (2 O), In at 2.15 Å (5 O), In at 2.42 Å (4 O); nearest O at 2.51 and 2.52 Å", "C_Q_MHz": {"r²SCAN": 0.071, "LAK": 0.074, "HSE06": 0.073}, "η": {"r²SCAN": 0.11, "LAK": 0.11, "HSE06": 0.11}}, {"nucleus": "¹⁷O of atom 105", "is": "the most changed O within 4 Å", "neighbours_(and_how_many_O_each_metal_has)": "Zn at 1.97 Å (4 O), In at 2.11 Å (5 O), In at 2.18 Å (6 O), In at 2.61 Å (4 O)", "from_the_defect_Å": 2.88, "in_the_perfect_film": "Zn at 2.04 Å (4 O), In at 2.10 Å (5 O), In at 2.25 Å (6 O), In at 2.28 Å (5 O)", "moved_from_there_Å": 0.19, "in_the_perfect_film_in_r²SCAN": {"C_Q_MHz": 2.16, "η": 0.74}, "C_Q_MHz": {"r²SCAN": -2.26, "LAK": -2.11, "HSE06": -2.51}, "η": {"r²SCAN": 0.88, "LAK": 0.87, "HSE06": 0.84}}, {"nucleus": "⁶⁷Zn of atom 59", "is": "the nearest metal to an H on metal", "neighbours": "O at 1.85 and 1.94 Å; H at 1.58 Å; nearest metal Zn at 2.88 Å", "from_the_defect_Å": 1.58, "in_the_perfect_film": "O at 1.95, 1.99, 2.01 and 2.10 Å; nearest metal In at 2.92 Å", "moved_from_there_Å": 1.04, "in_the_perfect_film_in_r²SCAN": {"C_Q_MHz": -18.1, "η": 0.85}, "C_Q_MHz": {"r²SCAN": 54.7, "LAK": 55.6, "HSE06": 55.3}, "η": {"r²SCAN": 0.48, "LAK": 0.48, "HSE06": 0.51}}, {"nucleus": "¹¹⁵In of atom 23", "is": "a metal with a share of the trapped electrons", "neighbours": "O at 2.10, 2.16, 2.24 and 2.61 Å; H at 2.42 Å; nearest metal Zn at 2.63 Å", "from_the_defect_Å": 1.6, "in_the_perfect_film": "O at 2.04, 2.05, 2.06, 2.28 and 2.33 Å; nearest metal Zn at 3.05 Å", "moved_from_there_Å": 0.49, "s_electrons_gained_in_r²SCAN": 0.12, "in_the_perfect_film_in_r²SCAN": {"C_Q_MHz": 237, "η": 0.57}, "C_Q_MHz": {"r²SCAN": -326, "LAK": -340, "HSE06": -352}, "η": {"r²SCAN": 0.59, "LAK": 0.56, "HSE06": 0.58}}, {"nucleus": "⁶⁷Zn of atom 47", "is": "a metal with a share of the trapped electrons", "neighbours": "O at 1.89, 2.02 and 2.09 Å; nearest metal In at 2.63 Å", "from_the_defect_Å": 2.06, "in_the_perfect_film": "O at 1.88, 1.97, 2.03 and 2.10 Å; nearest metal Zn at 2.89 Å", "moved_from_there_Å": 0.11, "s_electrons_gained_in_r²SCAN": 0.07, "in_the_perfect_film_in_r²SCAN": {"C_Q_MHz": -21.9, "η": 0.27}, "C_Q_MHz": {"r²SCAN": -22.5, "LAK": -22.9, "HSE06": -23.6}, "η": {"r²SCAN": 0.23, "LAK": 0.29, "HSE06": 0.28}}], "other_atoms_within_4_Å": {"columns": "the atom (and its neighbours), its distance from the defect in Å, C_Q in MHz in the perfect film in r²SCAN, the same here in r²SCAN, LAK and HSE06, and η here in r²SCAN", "rows": ["Zn 46 (3 O, was 4 O) 1.94 -21.0 -30.1 -30.4 -31.5 0.83", "In 15 (5 O and 1 H, was 5 O) 2.15 -194 -161 -160 -172 0.62", "O 155 (In2Zn2) 2.51 -3.66 -3.26 -3.09 -3.49 0.42", "O 143 (InZn2) 2.52 3.49 4.57 4.23 4.77 0.87", "O 84 (InZn2) 2.53 -4.43 4.64 4.33 4.80 0.94", "Zn 67 (4 O) 2.54 21.2 22.2 22.7 22.5 0.15", "O 159 (In3Zn) 2.67 2.55 -2.85 -2.72 -3.08 0.76", "O 142 (In2Zn2) 2.77 2.05 1.37 1.30 1.45 0.90", "O 76 (In2Zn2) 2.86 1.12 1.19 1.20 1.25 0.56", "Zn 68 (4 O) 3.29 36.0 34.1 34.7 34.5 0.69", "Zn 41 (4 O) 3.29 16.7 18.4 18.8 18.8 0.70", "O 148 (InZn3) 3.29 -2.99 2.92 2.85 3.05 0.22", "O 158 (InZn2) 3.33 -3.54 3.69 3.38 3.87 0.59", "O 107 (InZn2) 3.41 1.99 2.45 2.27 2.57 0.11", "O 137 (In2Zn) 3.41 5.26 5.44 5.02 5.70 0.37", "O 104 (In2Zn, was In2Zn2) 3.47 -2.71 4.50 4.15 4.76 0.67", "O 150 (Zn4) 3.51 -2.06 2.47 2.44 2.51 0.73", "O 101 (In2Zn2) 3.54 2.65 1.71 1.63 1.74 0.93", "O 122 (In2Zn2) 3.61 3.75 3.65 3.43 3.83 0.49", "O 140 (In3Zn) 3.87 2.71 -2.44 -2.35 -2.57 0.85", "In 31 (6 O) 3.89 134 89 88 94 0.84", "In 26 (5 O) 3.91 228 -243 -240 -257 0.83", "In 8 (5 O) 3.93 177 -170 -166 -181 0.92"]}, "run_times": ["r²SCAN ground state, with core levels and field gradients, in VASP, 2 runs (162 atoms): 746 to 774 s each on 16 vCPUs (AMD EPYC).", "LAK ground state, with core levels and field gradients, in VASP (162 atoms): 469 s on 16 vCPUs (Intel Xeon).", "HSE06 ground state, with core levels and field gradients, in VASP (162 atoms): 3,136 s on 16 vCPUs (AMD EPYC)."]}